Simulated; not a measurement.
{"formula": "Ti7Nb3Ga3Sb3", "space_group": "P-62m", "property": "relaxed structure and formation energy", "method": {"name": "r²SCAN", "program": "dft", "known_error": "On alloys and other crystals with few anions or none in our tests, it missed measured formation enthalpies by 0.05 eV per atom and volumes by 1.5% on average. Its competing phases and elements may have used any of our builds. Put on one zero, their energies agreed within 0.13 meV per atom in nine of ten, but about one magnetic run in fifty ended in another state."}, "notes": ["DFT took every step of the relaxation. No distortion of lower symmetry was looked for, except any that an order of spins or orbitals brings, so the crystal may be unstable against one.", "The values with spin–orbit coupling rest on a further run, with no atom moved and the spins started along c. All the others leave it out.", "The hull is built from a list of measured and predicted phases of these elements, in the same method. Most of those were relaxed by a learned potential and then loosely by DFT, which in a few left the potential's cell as it was.", "In our tests the cohesive energies of 22 transition metals missed by 0.4 eV per atom on average, and a compound carries its elements' errors in proportion.", "The states at the Fermi level are averaged over about 0.1 eV.", "A label such as Ti1 counts that element's sites, in the structure's order.", "Our list of phases has no other structure of this formula, so none was compared.", "r²SCAN can give a metal moments that are too large, or that the real one lacks, and can choose the wrong order."], "caution": "Some of these results are doubtful; see the notes after them.", "values": {"formation_energy_eV_per_atom": -0.485, "energy_above_hull_meV_per_atom": 77, "cohesive_energy_eV_per_atom": 4.75, "band_gap_eV": 0.0, "states_at_fermi_level_per_eV_per_atom": 0.61, "unenhanced_sommerfeld_coefficient_mJ_per_K2_per_mol_of_atoms": 1.44, "density_g_per_cm3": 7.0, "volume_Å3_per_atom": 17.62, "magnetic_order": "antiferromagnetic", "kind_of_order_is_decided_in_this_method": false, "net_moment_μB_per_formula_unit": 0.0, "formation_energy_with_spin_orbit_eV_per_atom": -0.484, "band_gap_with_spin_orbit_eV": 0.0, "states_at_fermi_level_with_spin_orbit_per_eV_per_atom": 0.61, "dimensions_of_bonding": 3, "is_polar": false, "nearest_neighbours_Å": {"Ti–Ti": 2.52, "Nb–Ga": 2.68, "Ti–Sb": 2.75}, "neighbours": {"Ti1": "3 Sb (2 at 2.76 and 1 at 2.96 Å), 6 Ti (2 at 2.95 and 4 at 3.46 Å), 2 Ga at 2.96 Å and 4 Nb at 3.24 Å", "Ti2": "5 Ti (1 at 2.52, 1 at 2.77 and 3 at 3.46 Å), 3 Ga at 2.74 Å, 3 Sb at 2.75 Å and 3 Nb at 3.23 Å", "Nb": "3 Ga (2 at 2.68 and 1 at 2.81 Å), 2 Sb at 2.90 Å, 8 Ti (4 at 3.23 and 4 at 3.24 Å) and 2 Nb at 3.46 Å", "Ga": "3 Nb (2 at 2.68 and 1 at 2.81 Å), 6 Ti (4 at 2.74 and 2 at 2.96 Å) and 2 Sb at 3.10 Å", "Sb": "7 Ti (4 at 2.75, 2 at 2.76 and 1 at 2.96 Å), 2 Nb at 2.90 Å and 2 Ga at 3.10 Å"}, "lowest_mixture_of_other_formulas": [{"formula": "Ti5GaSb2", "space_group": "I4/mcm", "share_of_atoms": 0.7, "formation_energy_eV_per_atom": -0.617, "structure_is_from": "OQMD"}, {"formula": "Nb3Ga2", "space_group": "P4/mbm", "share_of_atoms": 0.25, "formation_energy_eV_per_atom": -0.449, "structure_is_from": "the Materials Project"}, {"formula": "Nb3Sb", "space_group": "Pm-3n", "share_of_atoms": 0.05, "formation_energy_eV_per_atom": -0.364, "structure_is_from": "the Materials Project"}], "energy_above_that_mixture_meV_per_atom": 77}, "structure": {"cell": {"a": 7.847, "c": 5.287}, "sites": [["Ti", "3f", 0.217, 0, 0], ["Ti", "4h", "1/3", "2/3", 0.2619], ["Nb", "3g", 0.7451, 0, 0.5], ["Ga", "3g", 0.3873, 0, 0.5], ["Sb", "3f", 0.5937, 0, 0]], "relaxed_in": "r²SCAN", "before_relaxation": {"source": "a calculated one, made by putting other elements into a structure from the Materials Project or the Crystallography Open Database and relaxing it with the learned potential PET-OMat", "space_group": "P-62m", "cell": {"a": 7.877, "c": 5.289}, "sites": [["Ti", "3f", 0.2385, 0, 0], ["Ti", "4h", "1/3", "2/3", 0.2594], ["Nb", "3g", 0.7531, 0, 0.5], ["Ga", "3g", 0.391, 0, 0.5], ["Sb", "3f", 0.6019, 0, 0]]}}, "notes_on_the_results": {"notes": ["Started from a learned potential's guess instead, DFT relaxes the crystal into another form, which isn't clearly lower.", "The formation energy is relative to ω-Ti (lower in r²SCAN than its usual form), bcc Nb, α-Ga and rhombohedral Sb.", "The magnetic order is undecided, since the lowest states are too close to rank with confidence."]}, "run_times": {"relaxation_and_ground_state": ["The learned potential PET-MAD, first guess at the structure, which DFT may not use (16 atoms): 13 s on 4 vCPUs (AMD EPYC).", "r²SCAN single point, 12 runs (16 atoms): from 17 s (200 k-points, light settings) to 50 s (200 k-points, spin-polarised, light settings) on 4 vCPUs (AMD EPYC), summing to 6.4 min.", "r²SCAN single point, 14 runs (spin-polarised): from 14 s (16 atoms, 252 k-points, light settings) to 65 s (32 atoms, 126 k-points, light settings) on 16 vCPUs (AMD EPYC), summing to 8.7 min.", "r²SCAN relaxation, 4 runs (16 atoms, spin-polarised): from 24 s (80 k-points, 6 steps) to 38 s (175 k-points, 6 steps) on 16 vCPUs (AMD EPYC), summing to 2.1 min.", "r²SCAN single point with band energies (32 atoms, 245 k-points, bands at 68 k-points, spin-polarised): 2.0 min on 16 vCPUs (AMD EPYC).", "r²SCAN single point with density of states (32 atoms, 48 k-points, 384-point k-mesh for the density of states, spin-polarised): 50 s on 16 vCPUs (AMD EPYC).", "r²SCAN+SOC single point with density of states (32 atoms, 48 k-points, 384-point k-mesh for the density of states): 2.1 min on 16 vCPUs (AMD EPYC).", "Together these used 4.6 vCPU-hours."]}}